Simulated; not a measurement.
{"formula": "YNiRh2Ga4", "space_group": "R-3m", "property": "orbital make-up of the electronic states", "method": {"name": "r²SCAN, with Löwdin's projections of the states", "program": "our DFT code", "known_error": "In our tests on 61 crystals, our DFT code and VASP agreed within 0.05 eV on a centre and 1 point on a share nine times in ten, but another choice of orbitals often changes a share by 10 to 60% of itself, and typically moves a centre by 0.1 eV, or by 0.3 for an early metal's d and 0.7 for a metal's p."}, "notes": ["Our DFT code projects the states on free atoms' orbitals, made orthogonal by Löwdin's method, and our own script averages over energy, so counts and shares are approximate.", "A shell's centre is the mean energy of the middle 80% of its filled states, over all its element's atoms, and its marks are the means around their 10% and 90% points. Its count includes its share of the bonds, so a formally empty shell has one too.", "Energies are from the Fermi level, and states are counted down to −12 eV, or −17 for Y 4d, Ga 4s and Ga 4p. A shell may have gaps between its marks, so its centre is a mean and needn't be a level. Weight in a distant band can pull a mark far out, and the centre too.", "Densities of states are of both spins, and are converged to about 5%, except beside narrow peaks and in dips. Those at the Fermi level are averaged over about 0.1 eV, so beside a steep edge they take in its tail.", "The rest of the states lies in shells that aren't named, such as most elements' outer s, or in no orbital, as between the atoms. Most metals' empty p shells aren't projected on, so their neighbours' counts and shares take in part of that weight.", "The d shell of Y is wide enough to take in part of the neighbours' states, so its weight in the filled states and at the Fermi level can be too high."], "values": {"filled_shells": {"Y 4d": {"electrons_per_atom": 2.1, "centre_eV": -2.18, "lower_mark_eV": -6.5, "upper_mark_eV": -0.4}, "Ni 3d": {"electrons_per_atom": 8.9, "centre_eV": -2.23, "lower_mark_eV": -3.9, "upper_mark_eV": -1.2}, "Rh 4d": {"electrons_per_atom": 8.4, "centre_eV": -2.91, "lower_mark_eV": -5.2, "upper_mark_eV": -1.3}, "Ga 4s": {"electrons_per_atom": 1.1, "centre_eV": -7.28, "lower_mark_eV": -9.9, "upper_mark_eV": -3.3}, "Ga 4p": {"electrons_per_atom": 2.2, "centre_eV": -3.81, "lower_mark_eV": -8.2, "upper_mark_eV": -0.9}}, "states_at_the_fermi_level_per_eV_per_atom": 0.47, "mean_states_per_eV_per_atom_in_ranges_from_the_fermi_level": {"−1.5 to 0 eV": 0.49, "−0.3 to 0 eV": 0.41, "0 to 0.3 eV": 0.42, "0 to 1.5 eV": 0.42}, "shares_at_the_fermi_level_percent": {"Rh 4d": 33, "Ga 4p": 29, "Ni 3d": 15, "Y 4d": 13, "Ga 4s": 5, "the rest": 5}, "states_at_the_fermi_level_per_eV_per_atom_of_its_element": {"Y 4d": 0.48, "Ni 3d": 0.59, "Rh 4d": 0.63, "Ga 4s": 0.045, "Ga 4p": 0.27}}, "structure": {"cell": {"a": 4.157, "c": 25.593}, "sites": [["Y", "3a", 0, 0, 0], ["Ni", "3b", 0, 0, 0.5], ["Rh", "6c", 0, 0, 0.2317], ["Ga", "6c", 0, 0, 0.1325], ["Ga", "6c", 0, 0, 0.4017]], "relaxed_in": "r²SCAN", "starting_structure": "a calculated one from the Alexandria database"}, "ground_state": {"method": "r²SCAN", "program": "our DFT code", "energy_above_hull_meV_per_atom": 82, "magnetic_order": "none"}, "notes_on_the_results": {"notes": ["Within 1.5 eV of the Fermi level the density of states, per eV and atom and averaged over about 0.1 eV, is highest (0.79) at the lower end of that range. Within 1.5 eV of the Fermi level it is lowest (0.25) at +1.35 eV."]}, "run_times": {"this_property": ["Our DFT code, r²SCAN single point with density of states (8 atoms, 10×10×10 k-mesh, 18×18×18 k-mesh for the density of states): 27 s on 16 vCPUs (AMD EPYC)."]}}